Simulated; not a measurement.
{"formula": "Ti5Mn4Al", "space_group": "P4/mmm", "property": "plasma frequency and Fermi velocity", "method": {"name": "r²SCAN", "program": "The DFT code and BoltzTraP2 26.3.1", "known_error": "In our tests on 28 metals, its plasma frequencies missed the measured ones by 13% in the median and were mostly too high, most of all in the magnets Fe and FeSn, at 1.7 and 2.6 times the measured."}, "notes": ["BoltzTraP2 interpolated the bands from 904 irreducible k-points. The sums over the Fermi surface are at 300 K, without spin–orbit coupling. The plasma frequency is Drude's, unscreened. All electrons are taken to have one mean free path λ, which isn't calculated. Correlations that make electrons heavier are left out.", "These are the figures of the magnetic order that is given, and can change much with that order.", "The remaining notes are on the crystal's structure and ground state.", "r²SCAN can give a metal moments that are too large, or that the real one lacks, and can choose the wrong order."], "caution": "The crystal's structure or ground state is in some doubt; see the notes after the results.", "structure": {"cell": {"a": 3.037, "c": 15.271}, "sites": [["Ti", "1a", 0, 0, 0], ["Ti", "2g", 0, 0, 0.2019], ["Ti", "2g", 0, 0, 0.386], ["Mn", "2h", 0.5, 0.5, 0.098], ["Mn", "2h", 0.5, 0.5, 0.2991], ["Al", "1d", 0.5, 0.5, 0.5]], "relaxed_in": "r²SCAN", "starting_structure": "a calculated one from the Alexandria database"}, "values": {"plasma_frequency_eV": 3.44, "rms_fermi_velocity_1e5_m_per_s": 3.07, "resistivity_times_mean_free_path_1e-16_ohm_m2": 14.2, "lowest_plasma_frequency_eV": 2.2, "highest_plasma_frequency_eV": 3.92, "resistivity_times_mean_free_path_along_best_axis_1e-16_ohm_m2": 10.7, "resistivity_times_mean_free_path_along_worst_axis_1e-16_ohm_m2": 40.5, "spin_polarisation_of_current_percent": -16}, "ground_state": {"method": "r²SCAN", "program": "dft", "energy_above_hull_meV_per_atom": 22, "magnetic_order": "ferrimagnetic", "kind_of_order_is_decided_in_this_method": false}, "notes_on_the_results": {"notes": ["The plasma frequency is 3.92 eV in the ab plane and 2.20 along c, with a root mean square of 3.44.", "The resistivity times λ is 10.7 × 10⁻¹⁶ Ω m² in the ab plane and 40.5 along c, with a harmonic mean of 14.2.", "The mean plasma frequency is 2.22 eV for the majority spin and 2.63 eV for the minority spin, which add in squares. In these sums the two spins have 0.15 and 0.53 states per eV and atom, with root-mean-square velocities of 4.23 and 2.65 × 10⁵ m/s. With one relaxation time, the current's spin polarisation is 16%, in favour of the minority spin.", "The remaining notes are on the crystal's structure and ground state.", "The magnetic order is undecided, since the lowest states are too close to rank with confidence."]}, "run_times": {"this_property": ["r²SCAN single point with band energies, 8 runs (10 atoms, 676 k-points, spin-polarised): from 15 s (bands at 63 k-points) to 28 s (bands at 452 k-points) on 16 vCPUs (AMD EPYC), summing to 3.0 min.", "BoltzTraP2, band interpolation and Boltzmann transport, 4 runs (10 atoms, 20 bands): from 5 s (63 irreducible k-points) to 11 s (904 irreducible k-points) on 4 vCPUs (AMD EPYC), summing to 30 s.", "Together these used 50 vCPU-minutes."]}}